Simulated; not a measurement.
{"material": "amorphous Be₀.₈Ta₀.₂O₁.₃ on GaN", "family": "amorphous insulators on GaN and silicon carbide", "design": {"channel": "GaN", "host": "Be", "guest": "Ta", "share": 0.2, "nitrogen": 0}, "what": "one periodic stack of amorphous Be₀.₈Ta₀.₂O₁.₃ and GaN(0001), with two interfaces", "formula": "Be48Ga120Ta12H18N120O87", "method": "Quenched from the melt with the learned potential PET-MAD, and partly relaxed in r²SCAN with the channel's inner planes held. The barriers use this stack's line-up, HSE06 edges for the channel, and dielectric-dependent PBE0 edges for the vibrating glass. The channel is two mirrored halves, whose backs are capped with hydrogen and face each other across a gap.", "check_against_measurements": {"summary": "Barriers for holes were compared with 18 photoemission values from three groups, mostly of simple oxides on GaN. A change of insulator within one group's values was 0.63 eV off, against 1.03 eV for predicting no change, but among the metal oxides alone it was hardly better than predicting no change. Barriers for electrons failed the same check (1.6 eV off, no better than no change), and oxynitrides, the interface's own dipole and the other properties are unchecked.", "properties": {"barrier for holes": {"bar": "missed, with an error in a change of 0.63 eV, where 0.5 was allowed and predicting no change gives 1.03", "least_change_taken_as_resolved": "0.65 eV"}}, "failed": {"barrier for electrons": "an error in a change of 1.63 eV, against a bar of 0.50 and 1.60 for predicting no change"}}, "known_limit": "Against 12 measured cases on GaN and SiC, ten of this method's conduction edges were within about 0.8 eV, as often high as low. MgO's was about 3 eV too low, and that of an oxide of Al and Ti 1.5 eV too high. So a change in the barrier for electrons between insulators was no better than predicting none.", "caveats": ["By our own rule, a cell is partly crystallised if its cations' strongest Bragg peak is over half a perfect crystal's. Glassy ones have 0.15 to 0.4 of it, and some lie between.", "The hybrid's gaps of these glasses can miss those of real films by about 2 eV either way. Silica's is 9.9 eV against a measured 8.9 (Afanas'ev and Stesmans, 2000), and MgO's barriers on GaN are 2.3 eV for holes and 0.1 for electrons, against a measured 1.2 and 2.8 (Supardan and colleagues, 2019)."], "quench_ps": 13.8, "partly_crystallised": false, "strongest_bragg_peak_of_the_cations": 0.155, "barriers_ev": {"electrons": 3.309, "holes": 0.48}, "r2scan_gap_at_one_k_point_ev": 0.961, "largest_force_left_ev_angstrom": 0.091, "structure_from_learned_potential": {"lattice_angstrom": [[9.567, 5.524, 0.0], [-9.567, 5.524, 0.0], [0.0, 0.0, 46.992]], "sites_fractional": [["Ga", 1.0, 0.4993, 0.5984], ["Ga", 0.1655, 0.8254, 0.5966], ["Ga", 0.9981, 0.9929, 0.5967], ["Ga", 0.168, 0.3319, 0.5956], ["Ga", 0.333, 0.665, 0.5942], ["Ga", 0.3357, 0.1658, 0.5973], ["Ga", 0.5056, 0.5011, 0.5949], ["Ga", 0.6626, 0.8307, 0.5973], ["Ga", 0.5102, 0.0011, 0.5978], ["Ga", 0.672, 0.3295, 0.5993], ["Ga", 0.8322, 0.6679, 0.5975], ["Ga", 0.8378, 0.1621, 0.5975], ["N", 0.1644, 0.6601, 0.5821], ["N", 0.337, 0.998, 0.5858], ["N", 0.1666, 0.1622, 0.5838], ["N", 0.3363, 0.4969, 0.5826], ["N", 0.5002, 0.8335, 0.5823], ["N", 0.505, 0.3316, 0.5841], ["N", 0.6673, 0.6682, 0.583], ["N", 0.8322, 0.9934, 0.583], ["N", 0.6745, 0.1681, 0.583], ["N", 0.832, 0.5004, 0.5846], ["N", 0.0004, 0.8297, 0.583], ["N", 0.0014, 0.3323, 0.5842], ["Ga", 0.1655, 0.6653, 0.5413], ["Ga", 0.3342, 0.9994, 0.5427], ["Ga", 0.1665, 0.1655, 0.5419], ["Ga", 0.3337, 0.4996, 0.5412], ["Ga", 0.5008, 0.8342, 0.5414], ["Ga", 0.5015, 0.3328, 0.5421], ["Ga", 0.6674, 0.6678, 0.5415], ["Ga", 0.8329, 0.9991, 0.5419], ["Ga", 0.668, 0.1673, 0.542], ["Ga", 0.8328, 0.4998, 0.5427], ["Ga", 0.9997, 0.8327, 0.5418], ["Ga", 0.9994, 0.3333, 0.5422], ["N", 0.0, 0.5, 0.5282], ["N", 0.1667, 0.8333, 0.5282], ["N", 0.0, 0.0, 0.5282], ["N", 0.1667, 0.3333, 0.5282], ["N", 0.3333, 0.6667, 0.5282], ["N", 0.3333, 0.1667, 0.5282], ["N", 0.5, 0.5, 0.5282], ["N", 0.6667, 0.8333, 0.5282], ["N", 0.5, 0.0, 0.5282], ["N", 0.6667, 0.3333, 0.5282], ["N", 0.8333, 0.6667, 0.5282], ["N", 0.8333, 0.1667, 0.5282], ["Ga", 0.0, 0.5, 0.4865], ["Ga", 0.1667, 0.8333, 0.4865], ["Ga", 0.0, 0.0, 0.4865], ["Ga", 0.1667, 0.3333, 0.4865], ["Ga", 0.3333, 0.6667, 0.4865], ["Ga", 0.3333, 0.1667, 0.4865], ["Ga", 0.5, 0.5, 0.4865], ["Ga", 0.6667, 0.8333, 0.4865], ["Ga", 0.5, 0.0, 0.4865], ["Ga", 0.6667, 0.3333, 0.4865], ["Ga", 0.8333, 0.6667, 0.4865], ["Ga", 0.8333, 0.1667, 0.4865], ["N", 0.1667, 0.6667, 0.4729], ["N", 0.3333, 1.0, 0.4729], ["N", 0.1667, 0.1667, 0.4729], ["N", 0.3333, 0.5, 0.4729], ["N", 0.5, 0.8333, 0.4729], ["N", 0.5, 0.3333, 0.4729], ["N", 0.6667, 0.6667, 0.4729], ["N", 0.8333, 1.0, 0.4729], ["N", 0.6667, 0.1667, 0.4729], ["N", 0.8333, 0.5, 0.4729], ["N", 0.0, 0.8333, 0.4729], ["N", 1.0, 0.3333, 0.4729], ["Ga", 0.1667, 0.6667, 0.4313], ["Ga", 0.3333, 1.0, 0.4313], ["Ga", 0.1667, 0.1667, 0.4313], ["Ga", 0.3333, 0.5, 0.4313], ["Ga", 0.5, 0.8333, 0.4313], ["Ga", 0.5, 0.3333, 0.4313], ["Ga", 0.6667, 0.6667, 0.4313], ["Ga", 0.8333, 1.0, 0.4313], ["Ga", 0.6667, 0.1667, 0.4313], ["Ga", 0.8333, 0.5, 0.4313], ["Ga", 0.0, 0.8333, 0.4313], ["Ga", 1.0, 0.3333, 0.4313], ["N", 0.0, 0.5, 0.4176], ["N", 0.1667, 0.8333, 0.4176], ["N", 0.0, 0.0, 0.4176], ["N", 0.1667, 0.3333, 0.4176], ["N", 0.3333, 0.6667, 0.4176], ["N", 0.3333, 0.1667, 0.4176], ["N", 0.5, 0.5, 0.4176], ["N", 0.6667, 0.8333, 0.4176], ["N", 0.5, 0.0, 0.4176], ["N", 0.6667, 0.3333, 0.4176], ["N", 0.8333, 0.6667, 0.4176], ["N", 0.8333, 0.1667, 0.4176], ["Ga", 0.0, 0.5, 0.376], ["Ga", 0.1667, 0.8333, 0.376], ["Ga", 0.0, 0.0, 0.376], ["Ga", 0.1667, 0.3333, 0.376], ["Ga", 0.3333, 0.6667, 0.376], ["Ga", 0.3333, 0.1667, 0.376], ["Ga", 0.5, 0.5, 0.376], ["Ga", 0.6667, 0.8333, 0.376], ["Ga", 0.5, 0.0, 0.376], ["Ga", 0.6667, 0.3333, 0.376], ["Ga", 0.8333, 0.6667, 0.376], ["Ga", 0.8333, 0.1667, 0.376], ["N", 0.1667, 0.6667, 0.3624], ["N", 0.3333, 1.0, 0.3624], ["N", 0.1667, 0.1667, 0.3624], ["N", 0.3333, 0.5, 0.3624], ["N", 0.5, 0.8333, 0.3624], ["N", 0.5, 0.3333, 0.3624], ["N", 0.6667, 0.6667, 0.3624], ["N", 0.8333, 1.0, 0.3624], ["N", 0.6667, 0.1667, 0.3624], ["N", 0.8333, 0.5, 0.3624], ["N", 0.0, 0.8333, 0.3624], ["N", 1.0, 0.3333, 0.3624], ["H", 0.3333, 1.0, 0.3407], ["H", 0.1667, 0.1667, 0.3407], ["H", 0.3333, 0.5, 0.3407], ["H", 0.5, 0.8333, 0.3407], ["H", 0.6667, 0.6667, 0.3407], ["H", 0.6667, 0.1667, 0.3407], ["H", 0.8333, 0.5, 0.3407], ["H", 0.0, 0.8333, 0.3407], ["H", 1.0, 0.3333, 0.3407], ["Ga", 0.9975, 0.498, 0.0002], ["Ga", 0.1635, 0.8293, 0.9993], ["Ga", 0.0008, 0.9991, 0.9998], ["Ga", 0.1686, 0.337, 0.001], ["Ga", 0.3335, 0.6696, 0.0011], ["Ga", 0.3333, 0.1668, 0.0074], ["Ga", 0.5066, 0.505, 0.0004], ["Ga", 0.6688, 0.8326, 0.0019], ["Ga", 0.4961, 0.9966, 0.0009], ["Ga", 0.6627, 0.3285, 0.9994], ["Ga", 0.8362, 0.6674, 0.0009], ["Ga", 0.8294, 0.1696, 0.9994], ["N", 0.1645, 0.6657, 0.0142], ["N", 0.3294, 0.9971, 0.0138], ["N", 0.1658, 0.168, 0.0133], ["N", 0.3384, 0.504, 0.0135], ["N", 0.5007, 0.8337, 0.014], ["N", 0.4988, 0.3346, 0.0144], ["N", 0.6713, 0.6674, 0.0152], ["N", 0.8363, 0.0043, 0.0125], ["N", 0.66, 0.1632, 0.0145], ["N", 0.8299, 0.4959, 0.0129], ["N", 0.0022, 0.835, 0.0142], ["N", 0.9993, 0.332, 0.0137], ["Ga", 0.166, 0.6663, 0.0554], ["Ga", 0.3326, 0.9976, 0.0561], ["Ga", 0.1648, 0.1668, 0.0561], ["Ga", 0.3346, 0.501, 0.0553], ["Ga", 0.5001, 0.8333, 0.0556], ["Ga", 0.502, 0.3354, 0.0562], ["Ga", 0.6677, 0.6667, 0.056], ["Ga", 0.834, 0.0012, 0.0549], ["Ga", 0.666, 0.1664, 0.0554], ["Ga", 0.833, 0.4994, 0.0549], ["Ga", 0.0005, 0.8334, 0.0554], ["Ga", 0.9992, 0.3331, 0.0552], ["N", 0.0, 0.5, 0.0689], ["N", 0.1667, 0.8333, 0.0689], ["N", 0.0, 0.0, 0.0689], ["N", 0.1667, 0.3333, 0.0689], ["N", 0.3333, 0.6667, 0.0689], ["N", 0.3333, 0.1667, 0.0689], ["N", 0.5, 0.5, 0.0689], ["N", 0.6667, 0.8333, 0.0689], ["N", 0.5, 0.0, 0.0689], ["N", 0.6667, 0.3333, 0.0689], ["N", 0.8333, 0.6667, 0.0689], ["N", 0.8333, 0.1667, 0.0689], ["Ga", 0.0, 0.5, 0.1105], ["Ga", 0.1667, 0.8333, 0.1105], ["Ga", 0.0, 0.0, 0.1105], ["Ga", 0.1667, 0.3333, 0.1105], ["Ga", 0.3333, 0.6667, 0.1105], ["Ga", 0.3333, 0.1667, 0.1105], ["Ga", 0.5, 0.5, 0.1105], ["Ga", 0.6667, 0.8333, 0.1105], ["Ga", 0.5, 0.0, 0.1105], ["Ga", 0.6667, 0.3333, 0.1105], ["Ga", 0.8333, 0.6667, 0.1105], ["Ga", 0.8333, 0.1667, 0.1105], ["N", 0.1667, 0.6667, 0.1242], ["N", 0.3333, 1.0, 0.1242], ["N", 0.1667, 0.1667, 0.1242], ["N", 0.3333, 0.5, 0.1242], ["N", 0.5, 0.8333, 0.1242], ["N", 0.5, 0.3333, 0.1242], ["N", 0.6667, 0.6667, 0.1242], ["N", 0.8333, 1.0, 0.1242], ["N", 0.6667, 0.1667, 0.1242], ["N", 0.8333, 0.5, 0.1242], ["N", 0.0, 0.8333, 0.1242], ["N", 1.0, 0.3333, 0.1242], ["Ga", 0.1667, 0.6667, 0.1658], ["Ga", 0.3333, 1.0, 0.1658], ["Ga", 0.1667, 0.1667, 0.1658], ["Ga", 0.3333, 0.5, 0.1658], ["Ga", 0.5, 0.8333, 0.1658], ["Ga", 0.5, 0.3333, 0.1658], ["Ga", 0.6667, 0.6667, 0.1658], ["Ga", 0.8333, 1.0, 0.1658], ["Ga", 0.6667, 0.1667, 0.1658], ["Ga", 0.8333, 0.5, 0.1658], ["Ga", 0.0, 0.8333, 0.1658], ["Ga", 1.0, 0.3333, 0.1658], ["N", 0.0, 0.5, 0.1794], ["N", 0.1667, 0.8333, 0.1794], ["N", 0.0, 0.0, 0.1794], ["N", 0.1667, 0.3333, 0.1794], ["N", 0.3333, 0.6667, 0.1794], ["N", 0.3333, 0.1667, 0.1794], ["N", 0.5, 0.5, 0.1794], ["N", 0.6667, 0.8333, 0.1794], ["N", 0.5, 0.0, 0.1794], ["N", 0.6667, 0.3333, 0.1794], ["N", 0.8333, 0.6667, 0.1794], ["N", 0.8333, 0.1667, 0.1794], ["Ga", 0.0, 0.5, 0.2211], ["Ga", 0.1667, 0.8333, 0.2211], ["Ga", 0.0, 0.0, 0.2211], ["Ga", 0.1667, 0.3333, 0.2211], ["Ga", 0.3333, 0.6667, 0.2211], ["Ga", 0.3333, 0.1667, 0.2211], ["Ga", 0.5, 0.5, 0.2211], ["Ga", 0.6667, 0.8333, 0.2211], ["Ga", 0.5, 0.0, 0.2211], ["Ga", 0.6667, 0.3333, 0.2211], ["Ga", 0.8333, 0.6667, 0.2211], ["Ga", 0.8333, 0.1667, 0.2211], ["N", 0.1667, 0.6667, 0.2347], ["N", 0.3333, 1.0, 0.2347], ["N", 0.1667, 0.1667, 0.2347], ["N", 0.3333, 0.5, 0.2347], ["N", 0.5, 0.8333, 0.2347], ["N", 0.5, 0.3333, 0.2347], ["N", 0.6667, 0.6667, 0.2347], ["N", 0.8333, 1.0, 0.2347], ["N", 0.6667, 0.1667, 0.2347], ["N", 0.8333, 0.5, 0.2347], ["N", 0.0, 0.8333, 0.2347], ["N", 1.0, 0.3333, 0.2347], ["H", 0.3333, 1.0, 0.2564], ["H", 0.1667, 0.1667, 0.2564], ["H", 0.3333, 0.5, 0.2564], ["H", 0.5, 0.8333, 0.2564], ["H", 0.6667, 0.6667, 0.2564], ["H", 0.6667, 0.1667, 0.2564], ["H", 0.8333, 0.5, 0.2564], ["H", 0.0, 0.8333, 0.2564], ["H", 1.0, 0.3333, 0.2564], ["O", 0.499, 0.2084, 0.808], ["O", 0.8742, 0.69, 0.9621], ["Ta", 0.0935, 0.3711, 0.7525], ["Be", 0.5704, 0.9211, 0.8451], ["O", 0.6782, 0.6708, 0.7391], ["Be", 0.9671, 0.0907, 0.6499], ["O", 0.3221, 0.8013, 0.9136], ["Be", 0.3599, 0.0463, 0.7425], ["O", 0.8428, 0.5139, 0.6748], ["O", 0.6368, 0.5467, 0.686], ["Be", 0.3695, 0.5301, 0.7975], ["O", 0.3393, 0.5406, 0.678], ["Be", 0.5186, 0.6737, 0.8774], ["Ta", 0.3487, 0.3572, 0.653], ["O", 0.2714, 0.0334, 0.7688], ["O", 0.8096, 0.6893, 0.6368], ["O", 0.6166, 0.8775, 0.8179], ["Be", 0.3207, 0.8311, 0.9467], ["O", 0.145, 0.1017, 0.7247], ["O", 0.3619, 0.0809, 0.8753], ["O", 0.7561, 0.8224, 0.7803], ["O", 0.4665, 0.9799, 0.9609], ["O", 0.1724, 0.8298, 0.9596], ["O", 0.8126, 0.4607, 0.779], ["Be", 0.6112, 0.1813, 0.8336], ["Be", 0.475, 0.81, 0.7991], ["Be", 0.4683, 0.9853, 0.6992], ["Be", 0.7298, 0.6427, 0.8462], ["Be", 0.697, 0.9686, 0.8902], ["Be", 0.7277, 0.8396, 0.8114], ["O", 0.3564, 0.2099, 0.6367], ["Ta", 0.6551, 0.6844, 0.9348], ["Be", 0.4209, 0.7672, 0.895], ["Be", 0.5932, 0.1559, 0.6529], ["Ta", 0.1707, 0.5055, 0.944], ["Ta", 0.5215, 0.3863, 0.8011], ["O", 0.3769, 0.6616, 0.8137], ["Be", 0.7236, 0.4795, 0.6957], ["Be", 0.2985, 0.5994, 0.8407], ["Ta", 0.8814, 0.8246, 0.7499], ["O", 0.5601, 0.1292, 0.6849], ["O", 0.1319, 0.8791, 0.907], ["O", 0.8695, 0.9263, 0.7164], ["O", 0.833, 0.2821, 0.6804], ["O", 0.9924, 0.1113, 0.8219], ["Ta", 0.9395, 0.9915, 0.8513], ["Be", 0.21, 0.012, 0.8837], ["O", 0.9085, 0.4655, 0.84], ["O", 0.6205, 0.3054, 0.9613], ["O", 0.3243, 0.3108, 0.6917], ["Be", 0.6926, 0.5539, 0.8872], ["Be", 0.6987, 0.2513, 0.6974], ["O", 0.0929, 0.0315, 0.8726], ["Be", 0.596, 0.6279, 0.7087], ["Be", 0.8617, 0.161, 0.6792], ["Be", 0.7359, 0.898, 0.6977], ["O", 0.9747, 0.4879, 0.6371], ["O", 0.4153, 0.9499, 0.7307], ["O", 0.6337, 0.8339, 0.6369], ["O", 0.4133, 0.1828, 0.726], ["Be", 0.0147, 0.4262, 0.828], ["O", 0.351, 0.64, 0.8728], ["Be", 0.1917, 0.5201, 0.6909], ["Be", 0.5488, 0.5223, 0.7508], ["O", 0.7922, 0.1934, 0.9628], ["Be", 0.6962, 0.0001, 0.6472], ["O", 0.3142, 0.6821, 0.9614], ["O", 0.7302, 0.0099, 0.6806], ["O", 0.9889, 0.9756, 0.6364], ["O", 0.52, 0.5112, 0.6364], ["Ta", 0.6289, 0.1243, 0.9395], ["Be", 0.9296, 0.5623, 0.7582], ["Be", 0.0142, 0.0631, 0.7066], ["O", 0.0156, 0.4965, 0.961], ["O", 0.5828, 0.2031, 0.9102], ["O", 0.4418, 0.5316, 0.7278], ["O", 0.6886, 0.3611, 0.7163], ["O", 0.4944, 0.7735, 0.7606], ["O", 0.8121, 0.8084, 0.8356], ["Be", 0.9597, 0.5812, 0.8631], ["O", 0.3411, 0.6722, 0.6324], ["Be", 0.1854, 0.7739, 0.898], ["Be", 0.7543, 0.4389, 0.8457], ["O", 0.5563, 0.5151, 0.9625], ["Ta", 0.4659, 0.739, 0.6627], ["Be", 0.6722, 0.5875, 0.6542], ["O", 0.5667, 0.8501, 0.8751], ["Be", 0.4035, 0.6055, 0.7538], ["O", 0.6203, 0.1925, 0.7594], ["O", 0.1398, 0.6203, 0.6881], ["O", 0.0356, 0.9933, 0.9608], ["Be", 0.8343, 0.385, 0.6561], ["Be", 0.6158, 0.7314, 0.7654], ["Be", 0.1547, 0.0827, 0.7601], ["O", 0.6619, 0.5153, 0.9188], ["O", 0.1429, 0.4666, 0.9068], ["O", 0.2661, 0.511, 0.7697], ["O", 0.4419, 0.9405, 0.7868], ["O", 0.5159, 0.5812, 0.7794], ["O", 0.9968, 0.1413, 0.6808], ["O", 0.17, 0.4114, 0.7148], ["O", 0.6153, 0.6156, 0.8703], ["O", 0.0159, 0.4899, 0.7527], ["O", 0.8385, 0.8059, 0.9181], ["Be", 0.2968, 0.9626, 0.7952], ["Be", 0.0447, 0.2205, 0.7989], ["O", 0.8534, 0.1209, 0.6354], ["O", 0.522, 0.0286, 0.8463], ["Be", 0.3263, 0.4442, 0.7064], ["O", 0.5711, 0.0284, 0.6351], ["O", 0.1269, 0.7777, 0.6336], ["O", 0.2557, 0.9323, 0.8258], ["O", 0.6026, 0.7542, 0.693], ["Be", 0.3684, 0.0058, 0.8469], ["O", 0.6814, 0.3061, 0.6384], ["Ta", 0.8093, 0.2923, 0.7758], ["Ta", 0.0295, 0.6579, 0.6645], ["O", 0.9436, 0.6984, 0.7474], ["O", 0.148, 0.4827, 0.8455], ["O", 0.6746, 0.5103, 0.8241], ["O", 0.8934, 0.2215, 0.7495], ["O", 0.6365, 0.292, 0.8571], ["O", 0.6713, 0.0113, 0.9189], ["O", 0.8331, 0.0366, 0.8739], ["O", 0.3682, 0.3961, 0.813], ["Be", 0.4524, 0.889, 0.7556], ["O", 0.6675, 0.802, 0.9641], ["O", 0.5138, 0.6843, 0.9141], ["O", 0.8181, 0.5846, 0.8681], ["O", 0.0985, 0.6467, 0.8799], ["O", 0.1277, 0.2314, 0.7717], ["O", 0.4177, 0.8518, 0.6803], ["Be", 0.9368, 0.8302, 0.651], ["Be", 0.5259, 0.1883, 0.8794], ["Be", 0.5659, 0.2825, 0.7386], ["Ta", 0.0063, 0.8424, 0.9391], ["Be", 0.6087, 0.4216, 0.9456], ["O", 0.705, 0.1794, 0.8074], ["O", 0.9927, 0.7969, 0.678], ["O", 0.993, 0.3341, 0.7994], ["O", 0.1876, 0.3657, 0.9622], ["Be", 0.1703, 0.5457, 0.8768], ["O", 0.546, 0.3883, 0.7605], ["Be", 0.2937, 0.1898, 0.7137], ["O", 0.1892, 0.332, 0.6352], ["O", 0.0151, 0.9602, 0.7712], ["Be", 0.5528, 0.1123, 0.7886]]}, "structure_after_r2scan": {"lattice_angstrom": [[9.567, 5.524, 0.0], [-9.567, 5.524, 0.0], [0.0, 0.0, 46.992]], "sites_fractional": [["Ga", 0.9992, 0.5016, 0.5987], ["Ga", 0.165, 0.8276, 0.5968], ["Ga", 0.9971, 0.9952, 0.5968], ["Ga", 0.1674, 0.3339, 0.5956], ["Ga", 0.3326, 0.6669, 0.594], ["Ga", 0.3352, 0.1689, 0.5975], ["Ga", 0.5047, 0.5027, 0.595], ["Ga", 0.6619, 0.8329, 0.5973], ["Ga", 0.5092, 0.0034, 0.5976], ["Ga", 0.6719, 0.3318, 0.599], ["Ga", 0.8314, 0.6698, 0.5975], ["Ga", 0.8362, 0.1636, 0.5974], ["N", 0.1638, 0.6622, 0.5823], ["N", 0.336, 0.0005, 0.5857], ["N", 0.1659, 0.1641, 0.5838], ["N", 0.3357, 0.4985, 0.5825], ["N", 0.4999, 0.8357, 0.5821], ["N", 0.5046, 0.3337, 0.5839], ["N", 0.6664, 0.67, 0.5829], ["N", 0.8313, 0.9951, 0.5829], ["N", 0.6739, 0.1701, 0.5827], ["N", 0.8321, 0.5028, 0.5844], ["N", 0.9998, 0.832, 0.5831], ["N", 0.0006, 0.3344, 0.5842], ["Ga", 0.1653, 0.6655, 0.5415], ["Ga", 0.3341, 0.9999, 0.5428], ["Ga", 0.1664, 0.1658, 0.5421], ["Ga", 0.3337, 0.4997, 0.5413], ["Ga", 0.5008, 0.8346, 0.5414], ["Ga", 0.5015, 0.3332, 0.5422], ["Ga", 0.6673, 0.668, 0.5416], ["Ga", 0.8327, 0.9992, 0.5419], ["Ga", 0.668, 0.1676, 0.542], ["Ga", 0.8329, 0.5002, 0.5427], ["Ga", 0.9996, 0.833, 0.5419], ["Ga", 0.9994, 0.3337, 0.5424], ["N", 0.0, 0.5, 0.5282], ["N", 0.1667, 0.8333, 0.5282], ["N", 0.0, 0.0, 0.5282], ["N", 0.1667, 0.3333, 0.5282], ["N", 0.3333, 0.6667, 0.5282], ["N", 0.3333, 0.1667, 0.5282], ["N", 0.5, 0.5, 0.5282], ["N", 0.6667, 0.8333, 0.5282], ["N", 0.5, 0.0, 0.5282], ["N", 0.6667, 0.3333, 0.5282], ["N", 0.8333, 0.6667, 0.5282], ["N", 0.8333, 0.1667, 0.5282], ["Ga", 0.0, 0.5, 0.4865], ["Ga", 0.1667, 0.8333, 0.4865], ["Ga", 0.0, 0.0, 0.4865], ["Ga", 0.1667, 0.3333, 0.4865], ["Ga", 0.3333, 0.6667, 0.4865], ["Ga", 0.3333, 0.1667, 0.4865], ["Ga", 0.5, 0.5, 0.4865], ["Ga", 0.6667, 0.8333, 0.4865], ["Ga", 0.5, 0.0, 0.4865], ["Ga", 0.6667, 0.3333, 0.4865], ["Ga", 0.8333, 0.6667, 0.4865], ["Ga", 0.8333, 0.1667, 0.4865], ["N", 0.1667, 0.6667, 0.4729], ["N", 0.3333, 1.0, 0.4729], ["N", 0.1667, 0.1667, 0.4729], ["N", 0.3333, 0.5, 0.4729], ["N", 0.5, 0.8333, 0.4729], ["N", 0.5, 0.3333, 0.4729], ["N", 0.6667, 0.6667, 0.4729], ["N", 0.8333, 1.0, 0.4729], ["N", 0.6667, 0.1667, 0.4729], ["N", 0.8333, 0.5, 0.4729], ["N", 0.0, 0.8333, 0.4729], ["N", 1.0, 0.3333, 0.4729], ["Ga", 0.1667, 0.6667, 0.4313], ["Ga", 0.3333, 1.0, 0.4313], ["Ga", 0.1667, 0.1667, 0.4313], ["Ga", 0.3333, 0.5, 0.4313], ["Ga", 0.5, 0.8333, 0.4313], ["Ga", 0.5, 0.3333, 0.4313], ["Ga", 0.6667, 0.6667, 0.4313], ["Ga", 0.8333, 1.0, 0.4313], ["Ga", 0.6667, 0.1667, 0.4313], ["Ga", 0.8333, 0.5, 0.4313], ["Ga", 0.0, 0.8333, 0.4313], ["Ga", 1.0, 0.3333, 0.4313], ["N", 0.0, 0.5, 0.4176], ["N", 0.1667, 0.8333, 0.4176], ["N", 0.0, 0.0, 0.4176], ["N", 0.1667, 0.3333, 0.4176], ["N", 0.3333, 0.6667, 0.4176], ["N", 0.3333, 0.1667, 0.4176], ["N", 0.5, 0.5, 0.4176], ["N", 0.6667, 0.8333, 0.4176], ["N", 0.5, 0.0, 0.4176], ["N", 0.6667, 0.3333, 0.4176], ["N", 0.8333, 0.6667, 0.4176], ["N", 0.8333, 0.1667, 0.4176], ["Ga", 0.0, 0.5, 0.376], ["Ga", 0.1667, 0.8333, 0.376], ["Ga", 0.0, 0.0, 0.376], ["Ga", 0.1667, 0.3333, 0.376], ["Ga", 0.3333, 0.6667, 0.376], ["Ga", 0.3333, 0.1667, 0.376], ["Ga", 0.5, 0.5, 0.376], ["Ga", 0.6667, 0.8333, 0.376], ["Ga", 0.5, 0.0, 0.376], ["Ga", 0.6667, 0.3333, 0.376], ["Ga", 0.8333, 0.6667, 0.376], ["Ga", 0.8333, 0.1667, 0.376], ["N", 0.1667, 0.6667, 0.3624], ["N", 0.3333, 1.0, 0.3624], ["N", 0.1667, 0.1667, 0.3624], ["N", 0.3333, 0.5, 0.3624], ["N", 0.5, 0.8333, 0.3624], ["N", 0.5, 0.3333, 0.3624], ["N", 0.6667, 0.6667, 0.3624], ["N", 0.8333, 1.0, 0.3624], ["N", 0.6667, 0.1667, 0.3624], ["N", 0.8333, 0.5, 0.3624], ["N", 0.0, 0.8333, 0.3624], ["N", 1.0, 0.3333, 0.3624], ["H", 0.3333, 1.0, 0.3407], ["H", 0.1667, 0.1667, 0.3407], ["H", 0.3333, 0.5, 0.3407], ["H", 0.5, 0.8333, 0.3407], ["H", 0.6667, 0.6667, 0.3407], ["H", 0.6667, 0.1667, 0.3407], ["H", 0.8333, 0.5, 0.3407], ["H", 0.0, 0.8333, 0.3407], ["H", 1.0, 0.3333, 0.3407], ["Ga", 0.9982, 0.4985, 0.9993], ["Ga", 0.1623, 0.8295, 0.9989], ["Ga", 0.0, 0.9999, 0.9996], ["Ga", 0.1692, 0.3387, 0.0], ["Ga", 0.3339, 0.6709, 0.0007], ["Ga", 0.3338, 0.1673, 0.0065], ["Ga", 0.5065, 0.5047, 0.0004], ["Ga", 0.6675, 0.8316, 0.0015], ["Ga", 0.4952, 0.9969, 0.0004], ["Ga", 0.6623, 0.3271, 0.9981], ["Ga", 0.8353, 0.667, 0.0004], ["Ga", 0.8297, 0.1711, 0.9989], ["N", 0.1643, 0.6663, 0.0141], ["N", 0.3289, 0.9974, 0.0137], ["N", 0.1663, 0.1694, 0.013], ["N", 0.3386, 0.5049, 0.0133], ["N", 0.5007, 0.8345, 0.014], ["N", 0.4996, 0.3343, 0.0143], ["N", 0.6713, 0.6672, 0.0153], ["N", 0.8351, 0.0044, 0.0123], ["N", 0.6592, 0.163, 0.0143], ["N", 0.8298, 0.4953, 0.0124], ["N", 0.0012, 0.8353, 0.0141], ["N", 0.0002, 0.3331, 0.0135], ["Ga", 0.1658, 0.6663, 0.0551], ["Ga", 0.3327, 0.9978, 0.0558], ["Ga", 0.165, 0.1671, 0.0557], ["Ga", 0.3345, 0.5012, 0.055], ["Ga", 0.5, 0.8334, 0.0554], ["Ga", 0.5021, 0.3352, 0.0559], ["Ga", 0.6678, 0.6668, 0.0559], ["Ga", 0.8336, 0.0013, 0.0546], ["Ga", 0.6657, 0.1664, 0.0552], ["Ga", 0.8329, 0.4991, 0.0545], ["Ga", 0.0002, 0.8333, 0.0552], ["Ga", 0.9995, 0.3334, 0.0549], ["N", 0.0, 0.5, 0.0689], ["N", 0.1667, 0.8333, 0.0689], ["N", 0.0, 0.0, 0.0689], ["N", 0.1667, 0.3333, 0.0689], ["N", 0.3333, 0.6667, 0.0689], ["N", 0.3333, 0.1667, 0.0689], ["N", 0.5, 0.5, 0.0689], ["N", 0.6667, 0.8333, 0.0689], ["N", 0.5, 0.0, 0.0689], ["N", 0.6667, 0.3333, 0.0689], ["N", 0.8333, 0.6667, 0.0689], ["N", 0.8333, 0.1667, 0.0689], ["Ga", 0.0, 0.5, 0.1105], ["Ga", 0.1667, 0.8333, 0.1105], ["Ga", 0.0, 0.0, 0.1105], ["Ga", 0.1667, 0.3333, 0.1105], ["Ga", 0.3333, 0.6667, 0.1105], ["Ga", 0.3333, 0.1667, 0.1105], ["Ga", 0.5, 0.5, 0.1105], ["Ga", 0.6667, 0.8333, 0.1105], ["Ga", 0.5, 0.0, 0.1105], ["Ga", 0.6667, 0.3333, 0.1105], ["Ga", 0.8333, 0.6667, 0.1105], ["Ga", 0.8333, 0.1667, 0.1105], ["N", 0.1667, 0.6667, 0.1242], ["N", 0.3333, 1.0, 0.1242], ["N", 0.1667, 0.1667, 0.1242], ["N", 0.3333, 0.5, 0.1242], ["N", 0.5, 0.8333, 0.1242], ["N", 0.5, 0.3333, 0.1242], ["N", 0.6667, 0.6667, 0.1242], ["N", 0.8333, 1.0, 0.1242], ["N", 0.6667, 0.1667, 0.1242], ["N", 0.8333, 0.5, 0.1242], ["N", 0.0, 0.8333, 0.1242], ["N", 1.0, 0.3333, 0.1242], ["Ga", 0.1667, 0.6667, 0.1658], ["Ga", 0.3333, 1.0, 0.1658], ["Ga", 0.1667, 0.1667, 0.1658], ["Ga", 0.3333, 0.5, 0.1658], ["Ga", 0.5, 0.8333, 0.1658], ["Ga", 0.5, 0.3333, 0.1658], ["Ga", 0.6667, 0.6667, 0.1658], ["Ga", 0.8333, 1.0, 0.1658], ["Ga", 0.6667, 0.1667, 0.1658], ["Ga", 0.8333, 0.5, 0.1658], ["Ga", 0.0, 0.8333, 0.1658], ["Ga", 1.0, 0.3333, 0.1658], ["N", 0.0, 0.5, 0.1794], ["N", 0.1667, 0.8333, 0.1794], ["N", 0.0, 0.0, 0.1794], ["N", 0.1667, 0.3333, 0.1794], ["N", 0.3333, 0.6667, 0.1794], ["N", 0.3333, 0.1667, 0.1794], ["N", 0.5, 0.5, 0.1794], ["N", 0.6667, 0.8333, 0.1794], ["N", 0.5, 0.0, 0.1794], ["N", 0.6667, 0.3333, 0.1794], ["N", 0.8333, 0.6667, 0.1794], ["N", 0.8333, 0.1667, 0.1794], ["Ga", 0.0, 0.5, 0.2211], ["Ga", 0.1667, 0.8333, 0.2211], ["Ga", 0.0, 0.0, 0.2211], ["Ga", 0.1667, 0.3333, 0.2211], ["Ga", 0.3333, 0.6667, 0.2211], ["Ga", 0.3333, 0.1667, 0.2211], ["Ga", 0.5, 0.5, 0.2211], ["Ga", 0.6667, 0.8333, 0.2211], ["Ga", 0.5, 0.0, 0.2211], ["Ga", 0.6667, 0.3333, 0.2211], ["Ga", 0.8333, 0.6667, 0.2211], ["Ga", 0.8333, 0.1667, 0.2211], ["N", 0.1667, 0.6667, 0.2347], ["N", 0.3333, 1.0, 0.2347], ["N", 0.1667, 0.1667, 0.2347], ["N", 0.3333, 0.5, 0.2347], ["N", 0.5, 0.8333, 0.2347], ["N", 0.5, 0.3333, 0.2347], ["N", 0.6667, 0.6667, 0.2347], ["N", 0.8333, 1.0, 0.2347], ["N", 0.6667, 0.1667, 0.2347], ["N", 0.8333, 0.5, 0.2347], ["N", 0.0, 0.8333, 0.2347], ["N", 1.0, 0.3333, 0.2347], ["H", 0.3333, 1.0, 0.2564], ["H", 0.1667, 0.1667, 0.2564], ["H", 0.3333, 0.5, 0.2564], ["H", 0.5, 0.8333, 0.2564], ["H", 0.6667, 0.6667, 0.2564], ["H", 0.6667, 0.1667, 0.2564], ["H", 0.8333, 0.5, 0.2564], ["H", 0.0, 0.8333, 0.2564], ["H", 1.0, 0.3333, 0.2564], ["O", 0.4868, 0.2209, 0.8077], ["O", 0.8686, 0.6868, 0.9617], ["Ta", 0.0836, 0.3897, 0.7523], ["Be", 0.5722, 0.9556, 0.8491], ["O", 0.6701, 0.6738, 0.7396], ["Be", 0.9619, 0.094, 0.6504], ["O", 0.3076, 0.7978, 0.9136], ["Be", 0.3661, 0.0471, 0.7409], ["O", 0.8397, 0.5197, 0.6751], ["O", 0.6307, 0.5495, 0.6857], ["Be", 0.3617, 0.5454, 0.7956], ["O", 0.334, 0.5424, 0.6775], ["Be", 0.48, 0.631, 0.8816], ["Ta", 0.3475, 0.3635, 0.6537], ["O", 0.2616, 0.0073, 0.7658], ["O", 0.8073, 0.6934, 0.6365], ["O", 0.6049, 0.8962, 0.8221], ["Be", 0.316, 0.8329, 0.9466], ["O", 0.138, 0.0902, 0.724], ["O", 0.3463, 0.0842, 0.8751], ["O", 0.7399, 0.8357, 0.7817], ["O", 0.4636, 0.9804, 0.9606], ["O", 0.1685, 0.8319, 0.9595], ["O", 0.791, 0.4735, 0.7785], ["Be", 0.5997, 0.2096, 0.8317], ["Be", 0.4624, 0.8306, 0.8053], ["Be", 0.4726, 0.9919, 0.6979], ["Be", 0.7148, 0.6511, 0.8468], ["Be", 0.6883, 0.9767, 0.894], ["Be", 0.7093, 0.8512, 0.813], ["O", 0.3563, 0.2186, 0.6364], ["Ta", 0.6505, 0.6772, 0.9347], ["Be", 0.408, 0.7821, 0.8919], ["Be", 0.5929, 0.1627, 0.6524], ["Ta", 0.1753, 0.5123, 0.9431], ["Ta", 0.5081, 0.4019, 0.8011], ["O", 0.3678, 0.6735, 0.8135], ["Be", 0.7204, 0.4867, 0.6961], ["Be", 0.2898, 0.6035, 0.8403], ["Ta", 0.866, 0.8346, 0.752], ["O", 0.5583, 0.1374, 0.6842], ["O", 0.1223, 0.883, 0.907], ["O", 0.8592, 0.9331, 0.7176], ["O", 0.8285, 0.2871, 0.6809], ["O", 0.9722, 0.1202, 0.8223], ["Ta", 0.9233, 0.0021, 0.8521], ["Be", 0.196, 0.0164, 0.8838], ["O", 0.8987, 0.4812, 0.8394], ["O", 0.6103, 0.2976, 0.9603], ["O", 0.3127, 0.3098, 0.6921], ["Be", 0.6731, 0.5387, 0.8859], ["Be", 0.694, 0.258, 0.698], ["O", 0.077, 0.0319, 0.8722], ["Be", 0.5903, 0.631, 0.7089], ["Be", 0.8558, 0.1651, 0.6808], ["Be", 0.7273, 0.9026, 0.6984], ["O", 0.9728, 0.4942, 0.6373], ["O", 0.4259, 0.9574, 0.7293], ["O", 0.6323, 0.8392, 0.6367], ["O", 0.4067, 0.1834, 0.7257], ["Be", 0.0018, 0.4386, 0.8281], ["O", 0.3473, 0.6442, 0.8726], ["Be", 0.1892, 0.5269, 0.6903], ["Be", 0.5364, 0.5275, 0.7511], ["O", 0.7966, 0.2092, 0.9633], ["Be", 0.6937, 0.0051, 0.6472], ["O", 0.3161, 0.6881, 0.9614], ["O", 0.7235, 0.0141, 0.6807], ["O", 0.9855, 0.98, 0.6364], ["O", 0.5185, 0.5166, 0.6361], ["Ta", 0.631, 0.1216, 0.9396], ["Be", 0.9165, 0.5786, 0.7601], ["Be", 0.006, 0.063, 0.7072], ["O", 0.0212, 0.5034, 0.9603], ["O", 0.5865, 0.1775, 0.907], ["O", 0.4335, 0.535, 0.7271], ["O", 0.6813, 0.3673, 0.7165], ["O", 0.4933, 0.7773, 0.7544], ["O", 0.7923, 0.8178, 0.8372], ["Be", 0.9476, 0.5915, 0.8631], ["O", 0.3411, 0.6754, 0.632], ["Be", 0.1725, 0.7761, 0.8984], ["Be", 0.745, 0.4549, 0.8445], ["O", 0.5534, 0.5093, 0.9628], ["Ta", 0.4641, 0.7431, 0.6626], ["Be", 0.6692, 0.5927, 0.6541], ["O", 0.5499, 0.8874, 0.8791], ["Be", 0.3899, 0.6195, 0.7489], ["O", 0.6084, 0.2002, 0.7593], ["O", 0.1418, 0.6308, 0.688], ["O", 0.0284, 0.9945, 0.9607], ["Be", 0.8327, 0.3913, 0.6566], ["Be", 0.6029, 0.7362, 0.7655], ["Be", 0.1485, 0.0416, 0.7558], ["O", 0.6524, 0.5064, 0.9181], ["O", 0.1386, 0.4701, 0.9061], ["O", 0.2628, 0.5315, 0.7677], ["O", 0.4438, 0.9459, 0.7863], ["O", 0.5115, 0.5887, 0.7805], ["O", 0.9897, 0.1428, 0.6815], ["O", 0.1614, 0.4187, 0.7145], ["O", 0.5911, 0.6017, 0.8705], ["O", 0.0028, 0.5073, 0.7547], ["O", 0.8321, 0.805, 0.918], ["Be", 0.2943, 0.9525, 0.7937], ["Be", 0.024, 0.2342, 0.7996], ["O", 0.8502, 0.1238, 0.6352], ["O", 0.5197, 0.0622, 0.8482], ["Be", 0.3151, 0.4436, 0.7065], ["O", 0.5708, 0.035, 0.6347], ["O", 0.1245, 0.782, 0.6337], ["O", 0.255, 0.9284, 0.8243], ["O", 0.5993, 0.7574, 0.6926], ["Be", 0.3558, 0.0172, 0.846], ["O", 0.6823, 0.3121, 0.6379], ["Ta", 0.7993, 0.3108, 0.7752], ["Ta", 0.0269, 0.6639, 0.6649], ["O", 0.9351, 0.715, 0.7486], ["O", 0.1375, 0.4917, 0.8453], ["O", 0.6655, 0.5259, 0.8235], ["O", 0.88, 0.2434, 0.7477], ["O", 0.6264, 0.3137, 0.8572], ["O", 0.6838, 0.0017, 0.9255], ["O", 0.8178, 0.0454, 0.8754], ["O", 0.3524, 0.4077, 0.8127], ["Be", 0.4578, 0.8945, 0.7547], ["O", 0.6595, 0.7925, 0.9643], ["O", 0.5012, 0.6655, 0.9153], ["O", 0.8083, 0.5981, 0.868], ["O", 0.0858, 0.6498, 0.8802], ["O", 0.1054, 0.2551, 0.7721], ["O", 0.4161, 0.8581, 0.6789], ["Be", 0.9327, 0.8348, 0.651], ["Be", 0.5229, 0.1738, 0.8758], ["Be", 0.5561, 0.2891, 0.7389], ["Ta", 0.9988, 0.8434, 0.9391], ["Be", 0.6014, 0.4165, 0.9452], ["O", 0.6942, 0.1955, 0.8073], ["O", 0.9892, 0.803, 0.6779], ["O", 0.9732, 0.3468, 0.8003], ["O", 0.1903, 0.3713, 0.9614], ["Be", 0.1546, 0.5487, 0.8765], ["O", 0.5261, 0.3897, 0.7604], ["Be", 0.2865, 0.189, 0.7135], ["O", 0.1901, 0.3369, 0.6351], ["O", 0.0098, 0.9733, 0.7716], ["Be", 0.5478, 0.1252, 0.7886]]}, "definitions": "The barrier for holes is the channel's valence edge less the insulator's, and that for electrons is the insulator's conduction edge less the channel's. By our own rule, the glass's valence edge passes over one filled level for every 20 anions, which in oxides usually puts it 0.2 to 0.7 eV under the highest, and with nitrogen can put it further. Its conduction edge passes over up to as many empty levels that are spread over fewer than ten atoms.", "run_times": ["r²SCAN and HSE06 on the channel's crystal (4 atoms): 11 s on 16 vCPUs (Intel Xeon).", "melt, quench and vibrations of the glass with PET-MAD, 6 runs (138 atoms): 2,430 to 3,084 s each on 4 vCPUs (AMD EPYC).", "r²SCAN relaxation of the glass in the DFT code, 6 runs (138 atoms): 204 to 614 s each on 16 vCPUs (Intel Xeon).", "levels of the glass in the DFT code, once with HSE06 and twice with dielectric-dependent PBE0, 6 runs (138 atoms): 223 to 727 s each on 16 vCPUs (AMD EPYC, Intel Xeon).", "melt and quench of the insulator on the channel with PET-MAD, 10 runs (315 atoms): 1,153 to 2,003 s each on 16 vCPUs (AMD EPYC, Intel Xeon).", "r²SCAN relaxation of the stack in the DFT code, 10 runs (405 atoms): 455 to 844 s each on 16 vCPUs (Intel Xeon)."]}